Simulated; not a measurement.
{"formula": "PbFe3(PO4)(SO4)(OH)6", "space_group": "R3m", "property": "piezoelectric response", "method": {"name": "r²SCAN+U (U = 2.5 eV on Fe), from the Berry phases and stresses of strained cells, the Born charges and the vibrations at Γ, at 0 K, with those charges from Berry phases, and with the electronic permittivity in HSE06, in its magnetic order and averaged over that order's domains", "program": "dft", "known_error": "In our tests of r²SCAN on three crystals like wurtzite, d₃₃ was 2 to 20% from the measured one, and a soft crystal's coefficients, or those whose electrons' and atoms' parts largely cancel, can be much further off; none of those tests was on a magnet."}, "notes": ["Perturbation theory here doesn't take r²SCAN with spin, so the electronic permittivity, on which k² and g rest in part, is HSE06's. In our tests HSE06's electronic permittivity was 5% below the measured one in MnO, and 7 to 25% below PBEsol+U's in four oxides. The H nuclei's zero-point motion is left out, and can change the response greatly where a hydrogen bond is short or a group of atoms turns easily.", "The coefficients are the independent ones of one structural domain, in Voigt's notation, with x along a and y in the plane of a and b. e is for a held strain, and d for a free crystal. Both change sign in the inverted crystal.", "The values leave out spin–orbit coupling.", "The remaining notes are on the crystal's structure and ground state.", "In our tests on oxides, the gap in r²SCAN with a U missed measured ones by 0.5 eV on average, and was about as often too wide as too narrow.", "r²SCAN+U can choose the wrong magnetic order, or give one to a crystal that really has none."], "caution": "The crystal's structure or ground state is in some doubt; see the notes after the results.", "values": {"largest_longitudinal_e_C_per_m2": 0.45, "largest_longitudinal_d_pC_per_N": 4.6, "largest_shear_d_pC_per_N": 8.8, "size_of_hydrostatic_d_pC_per_N": 2.4, "largest_longitudinal_g_mV_m_per_N": 20.6, "largest_thickness_coupling_k2_percent": 0.6, "largest_shear_thickness_coupling_k2_percent": 1.2, "largest_clamped_film_e31f_C_per_m2": 0.41, "largest_harvesting_figure_GPa": 0.82, "e_C_per_m2": {"e15": -0.29, "e22": 0.29, "e31": 0.0, "e33": -0.37}, "d_pC_per_N": {"d15": -6.8, "d22": 2.8, "d31": 0.9, "d33": -4.1}, "elastic_constants_GPa": {"C11": 149, "C12": 43.5, "C13": 41.5, "C33": 107, "C44": 44.2, "C14": -1.4}}, "structure": {"cell": {"a": 7.317, "c": 16.776}, "sites": [["Pb", "3a", 0, 0, -0.0021], ["Fe", "9b", 0.164, 0.836, 0.8279], ["H", "9b", 0.1337, 0.8663, 0.556], ["H", "9b", 0.1978, 0.8022, 0.1083], ["P", "3a", 0, 0, 0.6843], ["S", "3a", 0, 0, 0.3091], ["O", "3a", 0, 0, 0.3967], ["O", "3a", 0, 0, 0.5937], ["O", "9b", 0.1144, 0.8856, 0.7172], ["O", "9b", 0.1264, 0.8736, 0.1303], ["O", "9b", 0.207, 0.793, 0.5357], ["O", "9b", 0.2229, 0.7771, 0.9461]], "relaxed_in": "r²SCAN+U (U = 2.5 eV on Fe)", "starting_structure": "a measured one from the Crystallography Open Database"}, "ground_state": {"method": "r²SCAN+U", "program": "dft", "energy_above_hull_meV_per_atom": 0, "magnetic_order": "antiferromagnetic"}, "notes_on_the_results": {"notes": ["The longitudinal e is largest in size along (x, y, z) = (0.00, −0.84, 0.54), at −0.45 C/m². Of that, −0.05 comes from the electrons with the atoms held, and −0.40 from the atoms' shifts, to which the vibration at 32 cm⁻¹ (66% Pb, 16% O and 12% Fe, by kinetic energy) gives −0.27.", "A plate's most nearly longitudinal thickness vibration has a coupling k² of up to 0.6%, with the plate's normal along (x, y, z) = (0.00, −0.83, 0.55). Along it, the static permittivity with the cell held is 25.1, and the stiffness against stretching is 135 GPa. A shear thickness vibration's k² is up to 1.2%, with the normal along (x, y, z) = (0.00, 0.95, 0.30). Its motion is along (x, y, z) = (0.00, −0.25, 0.97), with an e of 0.33 C/m² in size and a stiffness at zero field of 43.0 GPa. The static permittivity along that normal is 23.3.", "In a film that its substrate holds in the plane, the transverse coefficient e₃₁,f, which is the charge on its faces for a stretch in the plane, is up to 0.41 C/m² in size, with the film's normal along (x, y, z) = (0.00, −0.95, 0.31). With that normal, e₃₁,f is +0.41 C/m² for a stretch along (x, y, z) = (1.00, 0.00, 0.00), against +0.13 for one across that. Of the +0.41, +0.01 comes from the electrons with the atoms held, and +0.40 from the atoms' shifts, to which the vibration at 32 cm⁻¹ (66% Pb, 16% O and 12% Fe, by kinetic energy) gives +0.38. The harvesting figure e₃₁,f²/ε is up to 0.82 GPa, with the normal along (x, y, z) = (0.00, −0.97, 0.25), where the film's relative permittivity is 23.3.", "In size, the largest longitudinal d is 4.6 pC/N, along (x, y, z) = (0.00, −0.80, 0.59). The largest voltage coefficient g of a plate with electrodes on its faces, which is d over the free crystal's permittivity, both along its normal, is 20.6 mV m/N, along (x, y, z) = (0.00, −0.89, 0.46). The largest shear coefficient of any cut is 8.8 pC/N in size, with the field along a, and the shear in a plane that contains the field. The hydrostatic coefficient, which is the polarisation that an equal pressure on all sides gives, is 2.4 pC/N in size. For a field along the polar axis, in whichever sense gives the larger result, the least of the three principal strain coefficients is −3.3 pC/N.", "For comparison, the crystal was relaxed again and calculated wholly in PBEsol, with a U of 3.5 eV on Fe. Its volume there is 1.2% smaller. Its gap on the k-mesh is then 1.99 eV. That gives a largest longitudinal e of 0.67 C/m² and d of 6.7 pC/N. That relaxation, and any run in PBEsol with phonons or Berry phases, count in this record's times, but not in its values.", "The remaining notes are on the crystal's structure and ground state.", "A non-collinear magnetic order, of which none was calculated, is likely to be lower.", "In its magnetic order, a distortion shifts atoms by up to 0.08 Å, which is averaged out in the structure that is given."]}, "run_times": {"this_property": ["r²SCAN+U finite-difference Γ-point phonons with their ground state (52 atoms, 32 k-points, spin-polarised): 2.4 h on 16 vCPUs (AMD EPYC).", "r²SCAN+U single point with Berry-phase polarisation, 170 runs (52 atoms, spin-polarised): from 45 s (32 k-points) to 93 s (48 k-points) on 16 vCPUs (AMD EPYC), summing to 3.2 h.", "HSE06 single point (52 atoms, 12 k-points, spin-polarised): 1.9 min on 16 vCPUs (AMD EPYC).", "HSE06 DFPT permittivity and Born charges with their ground state (52 atoms, 12 k-points, further k-points of its own for the field's response, spin-polarised): 11 min on 32 vCPUs (AMD EPYC).", "PBEsol+U single point (52 atoms, 24 k-points, spin-polarised): 31 s on 16 vCPUs (AMD EPYC).", "PBEsol+U relaxation, 2 runs (52 atoms, spin-polarised): 49 s (24 k-points, 8 steps) and 91 s (90 k-points, 2 steps) on 16 vCPUs (AMD EPYC).", "PBEsol+U single point with band energies, 2 runs (52 atoms, 90 k-points, spin-polarised): 72 s (bands at 14 k-points) and 2.3 min (bands at 88 k-points) on 16 vCPUs (AMD EPYC).", "PBEsol+U DFPT Γ-point phonons, permittivity and Born charges with their ground state (52 atoms, 32 k-points, further k-points of its own for the field's response, spin-polarised): 10 min on 16 vCPUs (AMD EPYC).", "PBEsol+U single point with Berry-phase polarisation, 13 runs (52 atoms, 75 k-points, spin-polarised): 34 to 66 s each on 16 vCPUs (AMD EPYC), summing to 12 min.", "Together these used 105 vCPU-hours."]}}